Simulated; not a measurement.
{"formula": "PbO", "space_group": "Pbcm", "property": "point defect", "of": {"defect": "N on O's site"}, "method": {"name": "HSE06 supercell at one k-point, with the atoms held where r²SCAN+rVV10 left them after a search in PBEsol, and corrected for its size", "program": "VASP 6.6.1, with our DFT code for the band gap and the permittivities, and pydefect 0.10.1 for the correction", "known_error": "Only two deep acceptors' levels were checked, which were 0.06 and 0.13 eV deeper than measured."}, "notes": ["Charges from +3 to −1 were calculated, in a supercell of 64 atoms whose images lie 11.1 Å apart. There, at one mean-value k-point, away from Γ, VASP relaxed 15 defect structures with PBEsol, and then, with r²SCAN+rVV10, the best at each charge that the defect held. A relaxation stops, often at its first step in the second functional, once it is predicted to gain under 4 meV more in the first or 8 meV in the second, and that gain is counted. One that runs out of steps may have up to 50 meV left. The size correction (after Kumagai and Oba) uses a static permittivity of 9 to over 200 by axis.", "Each charge's spin was chosen in PBEsol, at a k-point that splits degenerate levels, so a higher one may be the true one. Only the nearest neighbours are listed, so longer bonds may be left out.", "In such a compound of Pb, HSE06's gap may be too wide as well as too narrow, and the levels' depths err with it.", "The remaining notes are on the crystal's structure and ground state.", "The gap in r²SCAN+rVV10 is typically 20 to 30% too narrow, by our tests.", "With spin–orbit coupling a gap in r²SCAN+rVV10 is usually too narrow, so it needn't be nearer the real one than the gap without."], "caution": "Some of these results are doubtful; see the notes after them.", "structure": {"cell": {"a": 5.93, "b": 5.509, "c": 4.706}, "sites": [["Pb", "4d", 0.2298, 0.0109, 0.25], ["O", "4d", 0.1329, 0.407, 0.25]], "relaxed_in": "r²SCAN+rVV10", "starting_structure": "a measured one from the Crystallography Open Database"}, "values": {"host_band_gap_eV": 2.96, "stable_charges": null, "transition_levels": [{"charges": "+3/+2", "above_valence_band_eV": 1.12, "below_conduction_band_eV": 1.84}, {"charges": "+2/-1", "above_valence_band_eV": null, "below_conduction_band_eV": null}]}, "ground_state": {"method": "r²SCAN+rVV10", "program": "our DFT code", "energy_above_hull_meV_per_atom": 0, "magnetic_order": "none"}, "notes_on_the_results": {"notes": ["VASP then ran HSE06 on five of the defect's structures and on the perfect cell, with the atoms held. Those are the states that were stable in r²SCAN or might become so, and the hybrid hasn't tested any other charge. The valence-band top is the perfect cell's highest level, moved by r²SCAN's step from its k-point to the true top, and the gap of 3.0 eV is HSE06's by our DFT code. These values leave out spin–orbit coupling, which narrows the ground state's gap by 0.12 eV.", "The study in r²SCAN has these doubts. The closed shell at a charge of +1 came out unstable beside a stable open one, from whose structure it wasn't started. So a lower form or spin of it may have been missed, and its energy and levels aren't settled. That charge may be the lowest in mid-gap, so the energy there isn't settled. The hybrid ran only on its structures, so a level beside a charge of +1 isn't settled here either.", "As the Fermi level rises through the gap, the defect's charge seems to go from +3 to +2, then −1. (+3/+2) lies 1.12 eV above the valence-band top and 1.84 eV below the conduction-band bottom. (+2/−1) isn't settled, and came out 1.20 eV above the valence-band top and 1.75 eV below the conduction-band bottom. It takes more than one electron at once, but there the charge +1 lies 0.05 eV higher and 0 lies 0.05 eV higher, so near that a negative U isn't shown.", "Counting from the valence-band top, the study from r²SCAN+rVV10's energies, in the same gap, has (+3/0) at 1.03 eV; (0/−1) at 1.13 eV. Not all of that study's levels are settled.", "At a charge of −1, it has 4 Pb at 2.25 to 2.37 Å, where O had 4 Pb at 2.23 to 2.46 Å. At a charge of +2, with one unpaired electron and 62% of the atoms' spin on one N, it has 1 O at 1.37 Å and 2 Pb at 2.30 to 2.55 Å, where O had 4 Pb at 2.23 to 2.46 Å (of which 2 Pb are now 2.48 to 3.42 Å away), and lies 0.9 Å off the site. At a charge of +3, with two unpaired electrons and 86% of the atoms' spin on one N and one O, it has 1 O at 1.25 Å and 1 Pb at 2.56 Å, where O had 4 Pb at 2.23 to 2.46 Å (of which 3 Pb are now 2.51 to 3.76 Å away), and lies 1.3 Å off the site, and 2 Pb atoms have moved 0.7 Å away from the defect's site."]}, "run_times": {"this_property": ["Our DFT code, r²SCAN single point, 2 runs (8 atoms): 4 s (240 k-points) and 5 s (72 k-points) on 4 vCPUs (AMD EPYC 9R45).", "Our DFT code, r²SCAN single point with band energies, 5 runs (8 atoms): from 4 s (72 k-points, bands at 15 k-points) to 12 s (72 k-points, bands at 49 k-points) on 4 vCPUs, summing to 36 s.", "Our DFT code, HSE06 single point with band energies (8 atoms, 64 k-points, bands at 5 k-points): 53 s on 16 vCPUs (AMD EPYC).", "Our DFT code, r²SCAN DFPT Γ-point phonons, permittivity and Born charges with their ground state (8 atoms, 96 k-points, further k-points of its own for the field's response): 20 s on 16 vCPUs (AMD EPYC).", "Our DFT code, r²SCAN DFPT Γ-point phonons with their ground state (8 atoms, 384 k-points): 33 s on 16 vCPUs (AMD EPYC).", "pydefect, finite-size charge corrections, 20 runs: 2 to 4 s each on 4 vCPUs (AMD EPYC), summing to 62 s.", "Its runs, timed or not, include those on the perfect crystal, and the semilocal search for the defect's structures."]}}